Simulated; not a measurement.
{"formula": "SrMoSbO6", "space_group": "P-31c", "property": "orbital make-up of the electronic states", "method": {"name": "r²SCAN+U (U = 2.7 eV on Mo), with Löwdin's projections of the states", "program": "our DFT code", "known_error": "In our tests on eleven compounds of Cr to Ni, VASP's U, which acts on other orbitals than our DFT code's, gave the d states 1 to 9 points more of the valence edge, in one made the lowest empty state another band's, and moved the d states' centre up by up to 0.4 eV and the anion's p down by up to 0.6 in the five where those were compared, while another choice of orbitals often changes a share by 10 to 60% of itself."}, "notes": ["Our DFT code projects the states on free atoms' orbitals, made orthogonal by Löwdin's method, and our own script averages over energy, so counts and shares are approximate.", "A shell's centre is the mean energy of the middle 80% of its filled states, over all its element's atoms, and its marks are the means around their 10% and 90% points. Its count includes its share of the bonds, so a formally empty shell has one too.", "What a shell has below the lowest energy that is counted, as in the 2s bands of N, O and F, is left out, so its count can be short.", "Energies are from the valence-band top, and states are counted down to −12 eV, or −17 for Sb 5s. A shell may have gaps between its marks, so its centre is a mean and needn't be a level. Weight in a distant band can pull a mark far out, and the centre too.", "The U lowers the filled states of the shell that it acts on and raises the empty ones, so these figures depend on its size.", "The shares of the highest filled and the lowest empty state are means over any states that are degenerate with them. Those within 0.3 eV can differ, since a flatter band nearby can outweigh that state.", "The rest of the states lies in shells that aren't named, such as most elements' outer s, or in no orbital, as between the atoms. Most metals' empty p shells aren't projected on, so their neighbours' counts and shares take in part of that weight.", "The empty d shell of Sr is projected on for the shares, and not for the counts.", "The d shell of Sr is wide enough to take in part of the neighbours' states, so its weight in the filled states can be too high.", "These states are calculated without spin–orbit coupling, which would split Sb 5p.", "The remaining notes are on the crystal's structure and ground state.", "The gap in r²SCAN+U may be too narrow, but a U on Mo or W can also open a gap in a crystal that is really a metal.", "r²SCAN+U can choose the wrong magnetic order, or give one to a crystal that really has none.", "A U can give moments to a compound with one d electron that really has none, as it does the metal SrVO₃, and VO₂, whose ions really pair."], "caution": "The crystal's structure or ground state is in some doubt; see the notes after the results.", "values": {"filled_shells": {"Mo 4d": {"electrons_per_atom": 3.4, "centre_eV": -4.65, "lower_mark_eV": -6.5, "upper_mark_eV": -0.8}, "Sb 5s": {"electrons_per_atom": 0.7, "centre_eV": -8.69, "lower_mark_eV": -9.0, "upper_mark_eV": -5.1}, "Sb 5p": {"electrons_per_atom": 1.0, "centre_eV": -5.77, "lower_mark_eV": -6.5, "upper_mark_eV": -3.6}, "O 2p": {"electrons_per_atom": 5.0, "centre_eV": -3.55, "lower_mark_eV": -6.2, "upper_mark_eV": -2.1}}, "shares_within_0.3_eV_of_the_valence_band_top_percent": {"Mo 4d": 47, "O 2p": 46, "Sb 5s": 2, "Sb 5p": 1, "Sr 4d": 1, "the rest": 3}, "shares_within_0.3_eV_of_the_conduction_band_bottom_percent": {"Mo 4d": 63, "O 2p": 27, "Sb 5s": 3, "Sb 5p": 1, "Sr 4d": 1, "the rest": 3}, "shares_of_the_highest_filled_state_percent": {"Mo 4d": 47, "O 2p": 47, "Sb 5p": 2, "Sr 4d": 1, "Sb 5s": 1, "the rest": 3}, "shares_of_the_lowest_empty_state_percent": {"Mo 4d": 62, "O 2p": 25, "Sb 5s": 6, "Sr 4d": 1, "Sb 5p": 1, "the rest": 5}}, "structure": {"cell": {"a": 5.324, "c": 10.585}, "sites": [["Sr", "2b", 0, 0, 0], ["Mo", "2c", "1/3", "2/3", 0.25], ["Sb", "2d", "2/3", "1/3", 0.25], ["O", "12i", 0.0013, 0.3878, 0.1464]], "relaxed_in": "r²SCAN+U (U = 2.7 eV on Mo)", "starting_structure": "a calculated one from the Alexandria database"}, "ground_state": {"method": "r²SCAN+U", "program": "our DFT code", "energy_above_hull_meV_per_atom": 89, "magnetic_order": "antiferromagnetic"}, "notes_on_the_results": {"notes": ["The remaining notes are on the crystal's structure and ground state.", "The electrons with a U may settle in several states, and this is the lowest that a search found in this cell."]}, "run_times": {"this_property": ["Our DFT code, r²SCAN+U single point with density of states, 2 runs (36 atoms, 45 k-points, 396-point k-mesh for the density of states, spin-polarised): 2.1 to 2.3 min each on 16 vCPUs (AMD EPYC).", "Of these, the runs added for the analysis of the shells (methods run: r²SCAN+U) used 33 vCPU-minutes.", "Of these, the runs added for the analysis of the band edges (methods run: r²SCAN+U) used 37 vCPU-minutes.", "A calculation may also rest on runs that weren't added for it."]}}